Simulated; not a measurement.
{"formula": "C19H9F6O3P", "space_group": "R-3c", "property": "point defect", "of": {"defect": "P vacancy"}, "method": {"name": "r²SCAN+rVV10 supercell at one k-point, searched from several starting structures in PBEsol, corrected for its size, and set against HSE06's band edges", "program": "VASP 6.6.1, with our DFT code for the band edges and the permittivity, and pydefect 0.10.1 for the correction"}, "notes": ["Charges from +3 to −1 were calculated, in a supercell of 76 atoms whose images lie 9.2 Å apart. There, at one mean-value k-point, away from Γ, VASP relaxed nine defect structures with PBEsol, and then, with r²SCAN+rVV10, the best at each charge that the defect held. A relaxation stops, often at its first step in the second functional, once it is predicted to gain under 4 meV more in the first or 8 meV in the second, and that gain is counted. One that runs out of steps may have up to 50 meV left. The size correction (after Kumagai and Oba) uses a static permittivity of 2.9 to 4.7 by axis.", "The remaining notes are on the crystal's structure and ground state.", "In a crystal of molecules, the gap in r²SCAN+rVV10 was typically 35 to 45% narrower than by G₀W₀ in our tests."], "caution": "Some of these results are doubtful; see the notes after them.", "structure": {"cell": {"a": 12.756, "c": 16.429}, "sites": [["C", "6a", 0, 0, 0.25], ["C", "18e", 0.1088, 0, 0.25], ["C", "18e", 0.3227, 0, 0.25], ["C", "36f", 0.0067, 0.4513, 0.9122], ["C", "36f", 0.1075, 0.2181, 0.7481], ["H", "18e", 0.4077, 0, 0.25], ["H", "36f", 0.0783, 0.5289, 0.5914], ["P", "6b", 0, 0, 0], ["O", "18e", 0.7828, 0, 0.25], ["F", "36f", 0.0511, 0.1192, 0.057]], "relaxed_in": "r²SCAN+rVV10", "starting_structure": "a measured one from the Crystallography Open Database"}, "values": {"stable_charges": null, "transition_levels": null, "formation_energy_with_fermi_level_at_valence_band_top_eV": null, "formation_energy_with_fermi_level_in_mid_gap_eV": null}, "ground_state": {"method": "r²SCAN+rVV10", "program": "our DFT code", "energy_above_hull_meV_per_atom": 194, "magnetic_order": "none"}, "notes_on_the_results": {"notes": ["The band edges are HSE06's, by our DFT code, 2.6 eV apart. Aligned by the mean electrostatic potential, HSE06's valence-band top lies 0.34 eV below r²SCAN+rVV10's, and its conduction-band bottom 0.24 eV above r²SCAN+rVV10's, whose gap is 2.00 eV with the supercell's settings. Unless it is said below, a deep level stays put while those edges move, so its depth changes by that edge's shift.", "The defect's levels aren't settled, since at a charge of +3, +1 and −1 the whole cell rearranged.", "These further numbers aren't settled. States at a charge of +3, +1 and −1 aren't counted, since the whole cell rearranged. If they are counted, then by r²SCAN+rVV10's own states, at +3, +1 and −1, (+1/−1) lies 1.05 eV below the conduction-band bottom, and the uncounted state at a charge of +3 misses being stable by 3.85 eV. A carrier in a wide orbital is counted from its band edge there, and moves with it from r²SCAN to HSE06. The energy of so spread a hole depends on the cell. At its one k-point, the perfect crystal's highest filled level lies 0.07 eV below the valence-band top. The formation energy in mid-gap is then 12.19 eV, under the conditions of growth that favour the defect most.", "The remaining notes are on the crystal's structure and ground state.", "Its volume ends 5% smaller than in the measured structure from which it began. The calculation leaves out thermal and zero-point expansion."], "on_the_method": {"known_error": "This sort of defect wasn't checked systematically, but donors' levels deeper than 0.1 eV were 0.4 eV from measured ones on average, and anion vacancies' 0.6 eV; formation energies were 0.5 eV off for Schottky and Frenkel pairs, nearly all in halides, and a like calculation of neutral oxygen vacancies was 0.8 eV off."}}, "run_times": {"this_property": ["Our DFT code, r²SCAN single point, 2 runs (76 atoms): 17 s (54 k-points) and 19 s (3×3×3 k-mesh) on 16 vCPUs (Intel Xeon).", "Our DFT code, r²SCAN single point with band energies, 3 runs (76 atoms): from 14 s (32 k-points, bands at 4 k-points) to 22 s (3×3×3 k-mesh, bands at 24 k-points) on 16 vCPUs (Intel Xeon), summing to 57 s.", "Our DFT code, HSE06 single point (76 atoms, 3×3×3 k-mesh): 2.5 min on 32 vCPUs (Intel Xeon).", "Our DFT code, r²SCAN DFPT Γ-point phonons, permittivity and Born charges with their ground state (76 atoms, 3×3×3 k-mesh, further k-points of its own for the field's response): 5.1 min on 16 vCPUs (Intel Xeon).", "pydefect, finite-size charge corrections, 17 runs: 2 to 4 s each on 4 vCPUs (Intel Xeon), summing to 47 s.", "Its runs, timed or not, include those on the perfect crystal, and any on an element, but not those behind its hull of competing phases."]}}